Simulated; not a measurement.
{"formula": "Sc6Ge2Se3S", "space_group": "C2/m", "property": "optical response and colour of a metal", "method": {"name": "r²SCAN", "program": "dft", "known_error": "In our tests on 21 metals, its reflectance near 633 nm missed the measured one by 4 percentage points in the median, but by 19 to 28 in copper, TiN and AuAl₂, and in an earlier test by 38 in VN."}, "notes": ["The spectrum is that of independent particles, without local fields or spin–orbit coupling. The free electrons' damping isn't calculated, but taken as 0.1 eV. The transitions between bands are smeared by 0.1 eV, and their lifetimes, which would smooth peaks and dips, are left out.", "A reflectance is a flat surface's at normal incidence, and the colour is that of its mirror reflection in daylight. They and ε are means over polarisations. The film is free-standing and has that mean ε, and the sunlight is AM1.5G. The sphere is far smaller than the wavelength, and a value for a range is a mean over photon energy.", "The lowest plasmon is taken as the first energy at which ε₁ rises through zero with an ε₂ under 2, or under 5 if that zero is sharp. The strongest peak of energy loss can lie far higher. Over 8 eV ε₁ often grazes zero, so the plasmon can be many eV wide, and another zero could have counted. Its energy hasn't been tested against measurement."], "values": {"unscreened_plasma_energy_of_free_electrons_eV": 3.77, "least_unscreened_plasma_energy_over_polarisations_eV": 3.35, "polarisation_of_plasmon_and_onset": "in the direction in which the crystal conducts best", "lowest_plasmon_eV": 17.85, "interband_onset_eV": null, "reflectance_percent": {"450 nm": 33, "550 nm": 39, "633 nm": 41, "650 nm": 41}, "permittivity_at_633_nm": {"ε1": 4.7, "ε2": 12}, "interband_ε2": {"0.5 eV": 6.5, "0.75 eV": 6.2, "1 eV": 6.1, "1.25 eV": 8.6, "1.5 eV": 10, "2 eV": 12, "3 eV": 8.6, "5 eV": 7.9}, "colour_CIELAB": {"L*": 69, "a*": 0, "b*": 7, "C*": 7}, "sunlight_absorbed_by_an_opaque_piece_percent": 58, "daylight_through_a_10_nm_film_percent": 38, "width_of_hyperbolic_range_eV": 0.0, "absorption_of_a_small_sphere_in_water_um2_per_um3": {"400 to 700 nm": 18, "700 to 1350 nm": 8.6}, "mean_interband_ε2_from_800_to_2500_nm": 7.6}, "structure": {"cell": {"a": 16.846, "b": 3.836, "c": 7.746, "beta": 103.88}, "sites": [["Sc", "4i", 0.1633, 0, 0.5926], ["Sc", "4i", 0.1686, 0, 0.0753], ["Sc", "4i", 0.4947, 0, 0.26], ["Ge", "4i", 0.3335, 0, 0.1681], ["Se", "2a", 0, 0, 0], ["Se", "4i", 0.3351, 0, 0.665], ["S", "2c", 0, 0, 0.5]], "relaxed_in": "r²SCAN", "starting_structure": "a calculated one from the Alexandria database"}, "ground_state": {"method": "r²SCAN", "program": "dft", "energy_above_hull_meV_per_atom": 12, "magnetic_order": "none"}, "notes_on_the_results": {"notes": ["The free electrons' plasma energy is 3.77 eV (4.0 along b, 3.9 at 40° from a and 3.3 at 26° from c). The plasmon is given for light polarised in the direction in which the crystal conducts best. That polarisation's ε₁ first rises through zero at 1.04 eV, but with an ε₂ of 8.3 that is too damped to count as a plasmon. The lowest zero that is sharp, or has little loss, is the plasmon at 17.85 eV.", "Up to 8 eV, the mean ε₂ of the transitions between bands has local peaks of 12 at 1.9 eV and 7.9 at 5.1 eV. For light polarised in the direction in which the crystal conducts best, the ε₂ of the transitions between bands is already over 1 at 0.3 eV, the lowest energy that is looked at, so no onset is given. A clear window, in which it stays under 1 just above the plasmon, is looked for only where the plasmon lies under 5 eV.", "Between 0.5 and 5 eV, a small sphere of it in water absorbs with its most prominent peak at 0.96 eV, where its cross-section for each volume is 12 μm² per μm³ and ε is −3.3 + 6.1i for the polarisation that absorbs most. By 5 eV that cross-section has risen further, to 41. The sphere's plasmon needs ε₁ near −3.5 and a small ε₂.", "From 5.96 eV to 6.72 eV, ε₁ is negative for one polarisation and positive for another, and that is the widest of several such stretches. But to count as hyperbolic it has to be larger in size than ε₂ in both, and no such range is 0.05 eV wide. Within that stretch it comes nearest at 6.36 eV, where ε is −0.92 + 6.8i along b and 0.93 + 7.1i at 38° from c."]}, "run_times": {"this_property": ["r²SCAN single point with independent-particle optics (12 atoms, 288 k-points, 144-point k-mesh for the optics, 175 bands, k·p interpolation between the k-points): 81 s on 16 vCPUs (AMD EPYC)."]}}